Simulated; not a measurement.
{"formula": "Rb2SiAs2", "space_group": "Ibam", "property": "dielectric response", "method": {"name": "r²SCAN perturbation theory for the field, and r²SCAN+rVV10 finite displacements for the vibrations, at 0 K", "program": "dft", "known_error": "In our tests against measurements, in r²SCAN, electronic permittivities of main-group and closed-shell compounds were typically 4% too high (65 crystals), and static ones under 20 were 4% off (85, mostly measured at room temperature)."}, "notes": ["In our tests on crystals that have gaps under 1.5 eV and no Pb or Bi, the electronic permittivity was up to 40% off.", "The indices and the reflectance, at normal incidence, hold well below the gap and above the vibrations, and the polarisability is by Clausius and Mossotti's relation. A single permittivity is a mean over directions, and the single index and the reflectance follow from the mean electronic permittivity. The principal indices are listed lowest first, and the birefringence is their spread.", "Tensors have x along a and y in the plane of a and b, and a Born tensor is that of the atom at its site's listed position, with a row for each direction of the field.", "The listed frequencies are harmonic, at Γ and transverse, with each degenerate set given once. Stability away from Γ wasn't calculated.", "The remaining notes are on the crystal's structure and ground state.", "The gap in r²SCAN+rVV10 is typically 20 to 30% too narrow, by our tests."], "structure": {"cell": {"a": 7.221, "b": 13.758, "c": 6.374}, "sites": [["Rb", "8j", 0.1618, 0.3549, 0], ["Si", "4a", 0, 0, 0.25], ["As", "8j", 0.162, 0.0966, 0]], "relaxed_in": "r²SCAN+rVV10", "starting_structure": "a calculated one from the Materials Project"}, "values": {"static_permittivity": 8.89, "electronic_permittivity": 5.48, "ionic_permittivity": 3.41, "refractive_index": 2.34, "principal_refractive_indices": [2.138, 2.166, 2.679], "birefringence": 0.541, "reflectance_below_the_gap": 0.161, "electronic_polarisability_Å3_per_formula_unit": 22.6, "static_permittivity_tensor": [[7.37, 0, 0], [0, 6.85, 0], [0, 0, 12.5]], "electronic_permittivity_tensor": [[4.57, 0, 0], [0, 4.69, 0], [0, 0, 7.18]], "born_charges_e": [{"site": "Rb", "mean": 1.18, "tensor": [[1.23, 0.3, 0], [0.21, 1.15, 0], [0, 0, 1.17]]}, {"site": "Si", "mean": 1.75, "tensor": [[0.51, 0, 0], [0, 0.71, 0], [0, 0, 4.02]]}, {"site": "As", "mean": -2.06, "tensor": [[-1.48, -0.44, 0], [-0.5, -1.51, 0], [0, 0, -3.18]]}], "infrared_active_frequencies_cm-1": [60, 67, 76, 99, 100, 112, 124, 344, 376, 397], "permittivity_that_each_adds": [0.2, 0.15, 1.04, 0.64, 0.2, 0.33, 0.07, 0.72, 0.02, 0.03], "other_optical_frequencies_cm-1": [58, 59, 61, 71, 72, 76, 86, 86, 101, 135, 135, 190, 193, 221, 321, 323, 415], "highest_polar_longitudinal_frequency_cm-1": 401}, "ground_state": {"method": "r²SCAN+rVV10", "program": "dft", "energy_above_hull_meV_per_atom": 0, "magnetic_order": "none"}, "notes_on_the_results": {"notes": ["Of the 3.41 that the ions add to the mean permittivity, 1.04 comes from the vibration at 76 cm⁻¹ (kinetic energy 51% Rb and 41% As), 0.72 from that at 344 cm⁻¹ (84% Si and 16% As) and 0.64 from that at 99 cm⁻¹ (54% Rb and 45% As). The lowest vibration that adds 0.1 or more is at 60 cm⁻¹ (89% Rb), and adds 0.20. The polar vibrations' mean frequency, weighted by what each adds and taken over inverse squares, is 93 cm⁻¹.", "The lowest optical vibration's kinetic energy is 99% Rb, and the highest one's 91% Si.", "The structure's symmetry forbids piezoelectricity."]}, "run_times": {"this_property": ["r²SCAN+rVV10 finite-difference Γ-point phonons with their ground state (10 atoms, 48 k-points): 43 s on 16 vCPUs (AMD EPYC).", "r²SCAN DFPT permittivity and Born charges with their ground state (10 atoms, 48 k-points, further k-points of its own for the field's response): 40 s on 16 vCPUs (AMD EPYC).", "Together these used 22 vCPU-minutes."]}}